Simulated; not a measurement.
{"formula": "CaLaON", "space_group": "P4/mmm", "property": "relaxed structure and formation energy", "method": {"name": "r²SCAN", "program": "dft", "known_error": "On compounds other than oxides and halides in our tests, it missed measured formation enthalpies by 0.06 eV per atom and volumes by 1.6% on average. Its competing phases and elements may have used any of our builds. Put on one zero, their energies agreed within 0.13 meV per atom in nine of ten, but about one magnetic run in fifty ended in another state."}, "notes": ["A learned potential took the relaxation's first steps, and DFT finished it. No distortion of lower symmetry was looked for, except any that an order of spins or orbitals brings, so the crystal may be unstable against one.", "The hull is built from a list of measured and predicted phases of these elements, in the same method. Most of those were relaxed by a learned potential and then loosely by DFT, which in a few left the potential's cell as it was.", "Our list of phases has no other structure of this formula, so none was compared."], "caution": "Some of these results are doubtful; see the notes after them.", "values": {"formation_energy_eV_per_atom": -2.304, "energy_above_hull_meV_per_atom": 71, "cohesive_energy_eV_per_atom": 5.72, "band_gap_eV": 0.44, "gap_is_direct": false, "least_direct_gap_eV": 0.7, "density_g_per_cm3": 5.22, "volume_Å3_per_atom": 16.62, "magnetic_order": "none", "dimensions_of_bonding": 3, "is_polar": false, "nearest_neighbours_Å": {"Ca–N": 2.52, "La–O": 2.52}, "neighbours": {"Ca": "2 N at 2.52 Å and 4 O at 2.57 Å [CaN₂O₄ octahedron]", "La": "2 O at 2.52 Å and 4 N at 2.57 Å [LaO₂N₄ octahedron]", "O": "2 La at 2.52 Å and 4 Ca at 2.57 Å", "N": "2 Ca at 2.52 Å and 4 La at 2.57 Å"}, "shortest_distances_of_other_pairs_Å": {"Ca–La": 3.6, "Ca–Ca": 3.64, "La–La": 3.64}, "lowest_mixture_of_other_formulas": [{"formula": "CaO", "space_group": "Fm-3m", "share_of_atoms": 0.5, "formation_energy_eV_per_atom": -3.219, "structure_is_from": "the Materials Project"}, {"formula": "LaN", "space_group": "I4mm", "share_of_atoms": 0.5, "formation_energy_eV_per_atom": -1.531, "structure_is_from": "our own calculations"}], "energy_above_that_mixture_meV_per_atom": 71}, "structure": {"cell": {"a": 3.636, "c": 5.03}, "sites": [["Ca", "1a", 0, 0, 0], ["La", "1d", 0.5, 0.5, 0.5], ["O", "1c", 0.5, 0.5, 0], ["N", "1b", 0, 0, 0.5]], "relaxed_in": "r²SCAN", "before_relaxation": {"source": "a calculated one from the Open Quantum Materials Database", "space_group": "Pmma", "cell": {"a": 5.081, "b": 4.408, "c": 6.699}, "sites": [["Ca", "2e", 0.25, 0, 0.1786], ["La", "2f", 0.25, 0.5, 0.6896], ["O", "2e", 0.25, 0, 0.8372], ["N", "2f", 0.25, 0.5, 0.3342]]}}, "notes_on_the_results": {"notes": ["With a gap as narrow as this crystal's, r²SCAN can put the wrong valley lowest, as it does in Ge.", "The crystal's relaxation moved far from the starting structure.", "The crystal's relaxation began in space group Pmma with 8 atoms in the primitive cell, and ended within 0.03 Å of the higher symmetry of space group P4/mmm.", "Through its 4 O and 2 N, Ca shares edges with 4 Ca and 8 La, and corners with 6 Ca (Ca–N/O–Ca 180°). Through its 2 O and 4 N, La shares edges with 8 Ca and 4 La, and corners with 6 La (La–O/N–La 180°).", "The formation energy is relative to fcc Ca, double hcp La, O₂ molecules and N₂ molecules.", "The LaN in the mixture lies 12 meV per atom below a measured form, which is in space group Fm-3m (COD 1537959).", "No moments survive from a start with parallel spins.", "The band gap is indirect, from M to Γ. The least direct gap lies at M.", "In r²SCAN, a gap as narrow as this crystal's is often half the real one, or less."]}, "run_times": {"relaxation_and_ground_state": ["The learned potential PET-MAD, first guess at the structure, which DFT may not use (8 atoms): 13 s on 4 vCPUs (AMD EPYC).", "r²SCAN single point, 4 runs: from 6 s (4 atoms, 150 k-points, spin-polarised) to 17 s (8 atoms, 288 k-points) on 4 vCPUs (AMD EPYC), summing to 39 s.", "r²SCAN relaxation, 3 runs: from 6 s (4 atoms, 256 k-points, 2 steps) to 21 s (8 atoms, 72 k-points, 13 steps) on 4 vCPUs (AMD EPYC), summing to 47 s.", "r²SCAN relaxation (8 atoms, 300 k-points, 3 steps): 9 s on 16 vCPUs (AMD EPYC).", "r²SCAN single point with band energies, 2 runs (4 atoms, 360 k-points): 6 s (bands at 19 k-points) and 7 s (bands at 186 k-points) on 4 vCPUs (AMD EPYC).", "Together these used 9.9 vCPU-minutes."]}}